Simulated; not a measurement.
{"formula": "Zn2TiO4", "space_group": "P4_322", "property": "piezoelectric response", "method": {"name": "r²SCAN, from the Berry phases and stresses of strained cells, the Born charges and the vibrations at Γ, at 0 K", "program": "dft", "known_error": "In our tests of r²SCAN on three crystals like wurtzite, d₃₃ was 2 to 20% from the measured one, and a soft crystal's coefficients, or those whose electrons' and atoms' parts largely cancel, can be much further off."}, "notes": ["The coefficients are the independent ones of one domain, in Voigt's notation, with x along a and y in the plane of a and b. e is for a held strain, and d for a free crystal.", "The remaining notes are on the crystal's structure and ground state.", "The gap in r²SCAN is typically 20 to 30% too narrow, by our tests."], "caution": "Some of these results are doubtful; see the notes after them.", "structure": {"cell": {"a": 6, "c": 8.38}, "sites": [["Zn", "4a", 0, 0.2432, 0], ["Zn", "4c", 0.2533, 0.2533, 0.625], ["Ti", "4b", 0.5, 0.2377, 0], ["O", "8d", 0.0244, 0.2647, 0.2502], ["O", "8d", 0.2651, 0.4845, 0.0168]], "relaxed_in": "r²SCAN", "starting_structure": "a measured one from the Crystallography Open Database"}, "values": {"largest_longitudinal_e_C_per_m2": 0.0, "largest_longitudinal_d_pC_per_N": 0.0, "largest_shear_d_pC_per_N": 0.3, "size_of_hydrostatic_d_pC_per_N": 0.0, "largest_longitudinal_g_mV_m_per_N": 0.0, "largest_thickness_coupling_k2_percent": 0.0, "largest_shear_thickness_coupling_k2_percent": 0.0, "largest_clamped_film_e31f_C_per_m2": 0.03, "largest_harvesting_figure_GPa": 0.0, "e_C_per_m2": {"e14": -0.03}, "d_pC_per_N": {"d14": -0.3}, "elastic_constants_GPa": {"C11": 282, "C12": 111, "C13": 150, "C33": 230, "C44": 89.2, "C66": 42.8}}, "ground_state": {"method": "r²SCAN", "program": "dft", "energy_above_hull_meV_per_atom": 12, "magnetic_order": "none"}, "notes_on_the_results": {"notes": ["Its symmetry allows a shear response alone, and no longitudinal one. Of e₁₄, −0.02 comes from the electrons with the atoms held, and −0.01 from the atoms' shifts.", "A plate's most nearly longitudinal thickness vibration has a coupling k² of under 0.1%, however the plate is cut. A shear thickness vibration's k² is under 0.1% in any cut.", "In a film that its substrate holds in the plane, the transverse coefficient e₃₁,f, which is the charge on its faces for a stretch in the plane, is up to 0.03 C/m² in size, with the film's normal along (x, y, z) = (0.36, 0.93, 0.12). The harvesting figure e₃₁,f²/ε is under 0.1 GPa.", "The largest shear coefficient of any cut is 0.3 pC/N in size, with the field along any direction normal to c, and the shear in the plane normal to the field. The crystal isn't polar, so an equal pressure on all sides gives no polarisation.", "No total e here reaches 0.1 C/m², and two programs' values can differ by 0.02 C/m², so e and the figures that follow from it are rough."]}, "run_times": {"this_property": ["r²SCAN DFPT Γ-point phonons, permittivity and Born charges with their ground state (28 atoms, 64 k-points, 64-point k-mesh for the field's response in a reduced basis): 9.4 min on 16 vCPUs (AMD EPYC).", "r²SCAN single point with Berry-phase polarisation, 3 runs (28 atoms, 75 k-points): 2.2 to 3.5 min each on 4 vCPUs (Intel Xeon), summing to 8.5 min.", "r²SCAN single point with Berry-phase polarisation, 2 runs (28 atoms, 75 k-points): 35 to 38 s each on 16 vCPUs (AMD EPYC).", "Together these used 3.4 vCPU-hours."]}}